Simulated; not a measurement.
{"material": "amorphous SiO₂/largely crystalline HfO₂ with an oxide layer of 75% Al and 25% Sn", "family": "dipole layers between amorphous silica and largely crystalline hafnia", "design": {"dopant": "Sn", "codopant": "Al", "share": 75}, "added_cations_1e14_per_cm2": {"Al": 5.44, "Sn": 1.81}, "method": "Learned potentials made this structure. NEP89 quenched the two films, and PET-MAD relaxed them, and then, with every mass set to 25 u, melted the middle of the stack at 5000 K, held it at 3200 K for 4.5 ps, cooled it to 1400 K in 9 ps and then to 100 K, and relaxed it. r²SCAN at 500 eV (PAW, Γ point, dipole correction) then relaxed it for up to 12 steps, towards 0.12 eV/Å. Atoms tagged 0 stayed where the potentials put them, and those tagged 2 moved as one body. The undoped stacks' and crystalline oxides' values were calculated beforehand in the DFT code, with the same PAW files. A threshold shift is the vacuum step of a blank, which is the same stack with a layer of HfO₂, less this stack's.", "check_against_measurements": "This method missed its check: for six elements, differences between mean shifts were 0.32 V off, where 0.25 was allowed and predicting no change gives 0.44. That supports a large change's direction, and not its size. The other quantities are unchecked. Measured with Al alone, in other stacks: +40 mV for each 10¹⁴/cm² (Suarez-Segovia et al., IEEE Electron Device Letters), and +0.12 V for 0.56 nm of its oxide (Zheng et al., IEEE Transactions on Electron Devices, 2022). No measured shift was compared for Sn.", "limits": "There is no silicon channel, gate metal or fixed charge, and the layer was put at the interface by hand. The potentials have no explicit long-range electrostatics. PET-MAD's energies favour large dipoles more than r²SCAN's do, so it probably exaggerates differences between layers. The slab's free faces can set its gap. The melt's height is fixed by an assumed volume for each oxide, which the added thickness mostly repeats.", "note": "This is one small glass. Its step scatters from glass to glass by 0.6 to 1.2 V, depending on the layer, so only the mean of many is a prediction. A state's shares are as the DFT code divides it among the atoms, and another division would give other shares.", "zero_of_the_shifts": "The blank only adds HfO₂ to HfO₂, which should shift nothing, yet its vacuum step lies 0.26 ± 0.05 V from that of the stack with no layer, for an unknown cause. So the zero of these shifts is unsure by about that much, and those from the blank were mostly more negative than the measured ones. This layer's mean shift is negative from the blank and positive from the stack with no layer, so the calculation doesn't show which way it moves a threshold.", "threshold_shift_of_all_cells_V": {"mean": -0.05, "standard_error": 0.076, "cells": 117, "mean_from_the_stack_with_no_layer": 0.253}, "r2SCAN": {"vacuum_step_hafnia_less_silica_eV": -1.327, "slab_gap_eV": 3.703, "highest_filled_state_shares": {"Si": 0.01, "O": 0.95, "Hf": 0.02, "Sn": 0.0, "Al": 0.01}, "lowest_empty_state_shares": {"Si": 0.01, "O": 0.52, "Hf": 0.2, "Sn": 0.26, "Al": 0.0}, "threshold_shift_V": -0.213, "largest_force_left_eV_per_angstrom": 0.108, "dopants": {"Al": {"effective_coordination_number": 3.81, "oxygen_bond_angstrom": 1.768, "share_of_its_oxygens_on_Si": 0.5, "share_of_its_oxygens_on_Hf": 0.5}, "Sn": {"effective_coordination_number": 4.99, "oxygen_bond_angstrom": 2.04, "share_of_its_oxygens_on_Si": 0.27, "share_of_its_oxygens_on_Hf": 0.64}}, "Si_O_Si_bridges": 39, "oxygens_on_one_Si": 17, "O_O_bonds": 0}, "structure_from_the_learned_potentials": {"cell_angstrom": [10.5, 10.5, 29.0], "elements": "Si O Si O O O O Si Si Si O Si Si O O O O O Si O O O Si Si O O Si O O Si Si O Si O O O O O Si O O Si O O O O O Si Si O O O O Si Si O O O O O O Si Si O O O O Si O Si O O O Hf Hf O Hf Hf O Hf Hf O O O O O O O O O Hf Hf Hf O O O O O O O Hf Hf Hf Hf O O O O Hf O O O Hf O O Hf O O O O O Hf O O O O O Hf O O O O Hf O Hf Hf Hf Hf O O O O O Hf Sn O O O O Al Al O Sn O O O O O O O Al Al Al O Al", "tags": "111110010000110110011101010101100001001110000101001011000001110010111011222111211211211111222111121211121212111112122212112122121112111112111221111111111111111111111", "positions_angstrom": [[6.427, 7.082, 9.609], [2.364, 3.514, 14.22], [2.483, 2.577, 10.103], [0.785, 1.652, 13.434], [7.374, 0.86, 9.86], [4.228, 0.771, 6.032], [3.615, 0.023, 8.387], [10.291, 6.246, 10.182], [8.544, 1.323, 6.148], [1.654, 8.799, 6.652], [7.317, 7.693, 6.13], [6.32, 3.353, 6.184], [9.225, 4.025, 12.032], [6.514, 3.218, 10.393], [10.498, 6.438, 8.574], [6.312, 6.126, 10.883], [9.748, 4.803, 10.668], [3.289, 8.769, 6.483], [4.272, 9.977, 7.002], [3.084, 8.151, 12.009], [8.421, 9.12, 12.335], [4.93, 9.148, 14.06], [1.027, 1.058, 5.864], [5.445, 3.166, 9.083], [3.034, 5.487, 8.049], [4.086, 2.503, 9.696], [7.544, 6.204, 6.772], [1.127, 6.673, 10.962], [8.376, 9.32, 8.012], [5.8, 7.912, 14.505], [7.38, 1.902, 11.103], [3.107, 3.1, 7.158], [0.102, 6.146, 6.994], [7.594, 2.522, 5.6], [7.888, 10.376, 5.732], [9.216, 7.334, 10.633], [9.104, 5.886, 6.465], [1.35, 9.315, 8.194], [2.2, 2.304, 13.084], [9.424, 9.964, 10.082], [10.301, 4.216, 13.197], [2.081, 4.222, 7.694], [1.308, 1.248, 7.469], [0.946, 4.78, 6.686], [2.177, 1.953, 5.085], [2.242, 3.022, 11.622], [8.712, 1.345, 7.793], [2.56, 6.661, 11.673], [7.343, 9.203, 6.732], [6.665, 4.953, 6.192], [6.433, 1.458, 12.304], [1.139, 9.95, 5.605], [2.492, 5.826, 13.06], [4.099, 5.886, 9.166], [8.544, 0.18, 8.916], [5.803, 9.532, 7.124], [6.145, 2.661, 7.663], [0.892, 7.412, 6.344], [7.179, 6.339, 8.351], [8.851, 2.478, 11.479], [1.647, 3.596, 9.14], [8.51, 8.757, 10.79], [2.012, 0.276, 8.58], [4.918, 3.121, 5.347], [3.509, 5.796, 10.662], [10.025, 1.533, 5.503], [1.873, 1.057, 9.973], [1.684, 7.299, 16.092], [5.183, 4.717, 8.905], [3.613, 2.255, 5.858], [4.894, 7.287, 9.01], [7.037, 8.506, 10.102], [2.091, 9.559, 22.066], [9.097, 7.887, 23.196], [0.358, 5.451, 21.588], [0.376, 8.815, 19.72], [9.108, 2.538, 20.978], [2.938, 9.302, 13.621], [9.106, 4.461, 22.093], [3.863, 5.195, 17.857], [5.57, 7.804, 19.415], [7.347, 6.642, 23.324], [7.38, 8.704, 19.836], [7.392, 0.928, 20.758], [5.595, 1.495, 22.77], [9.482, 10.006, 14.856], [5.016, 3.87, 12.726], [6.982, 8.162, 15.501], [3.509, 1.277, 13.098], [7.438, 3.698, 16.545], [3.838, 0.16, 22.603], [7.339, 0.159, 22.614], [5.594, 7.896, 23.189], [5.389, 2.305, 14.976], [3.856, 3.549, 20.523], [8.996, 9.473, 18.067], [0.418, 1.161, 16.995], [3.849, 9.082, 23.906], [9.134, 1.538, 18.954], [9.097, 1.491, 22.786], [0.367, 0.232, 18.876], [8.979, 8.342, 16.055], [3.921, 0.279, 18.915], [3.858, 5.454, 21.586], [3.785, 6.249, 19.665], [2.096, 1.495, 22.768], [7.453, 6.108, 19.654], [2.086, 6.988, 21.389], [9.105, 2.479, 17.093], [3.947, 1.025, 20.814], [10.43, 3.663, 16.068], [5.662, 1.566, 18.994], [2.109, 2.553, 20.951], [5.608, 4.468, 22.083], [2.045, 1.462, 19.221], [0.336, 0.157, 22.613], [5.588, 6.988, 21.384], [3.847, 6.64, 23.327], [8.781, 6.704, 17.501], [0.343, 9.077, 23.914], [3.769, 8.834, 19.822], [7.326, 0.116, 18.838], [7.337, 9.08, 23.915], [9.47, 7.399, 14.44], [2.106, 4.465, 22.085], [0.348, 6.636, 23.333], [7.357, 3.501, 20.545], [7.362, 5.452, 21.586], [0.356, 3.523, 20.585], [7.409, 1.178, 17.012], [2.083, 0.057, 15.138], [5.596, 9.56, 22.054], [5.726, 2.352, 16.87], [3.797, 1.328, 17.113], [0.399, 5.068, 17.664], [9.1, 7.704, 19.367], [5.602, 2.551, 20.95], [2.093, 7.891, 23.195], [5.424, 6.478, 13.968], [5.592, 9.608, 18.324], [0.203, 0.956, 20.806], [9.1, 6.984, 21.388], [9.091, 9.555, 22.069], [2.113, 7.791, 19.417], [3.979, 5.008, 14.028], [2.464, 6.933, 17.537], [9.232, 4.107, 18.321], [5.662, 6.61, 17.789], [5.488, 4.028, 18.132], [5.153, 2.066, 13.293], [9.698, 8.769, 13.424], [2.19, 9.837, 18.0], [7.262, 5.218, 17.849], [2.085, 4.273, 18.137], [2.674, 7.87, 14.986], [0.45, 8.164, 16.624], [0.853, 9.379, 13.199], [1.105, 5.788, 15.717], [4.021, 4.968, 15.939], [7.796, 4.524, 12.561], [0.74, 4.349, 14.62], [0.504, 0.232, 14.363], [2.172, 0.689, 16.735], [0.351, 6.222, 19.478], [6.332, 4.642, 11.714]]}, "structure_after_r2SCAN": {"cell_angstrom": [10.5, 10.5, 29.0], "elements": "Si O Si O O O O Si Si Si O Si Si O O O O O Si O O O Si Si O O Si O O Si Si O Si O O O O O Si O O Si O O O O O Si Si O O O O Si Si O O O O O O Si Si O O O O Si O Si O O O Hf Hf O Hf Hf O Hf Hf O O O O O O O O O Hf Hf Hf O O O O O O O Hf Hf Hf Hf O O O O Hf O O O Hf O O Hf O O O O O Hf O O O O O Hf O O O O Hf O Hf Hf Hf Hf O O O O O Hf Sn O O O O Al Al O Sn O O O O O O O Al Al Al O Al", "tags": "111110010000110110011101010101100001001110000101001011000001110010111011222111211211211111222111121211121212111112122212112122121112111112111221111111111111111111111", "positions_angstrom": [[6.451, 7.072, 9.632], [2.509, 3.441, 14.174], [2.512, 2.562, 10.091], [0.94, 1.55, 13.492], [7.358, 0.848, 9.828], [4.228, 0.771, 6.032], [3.615, 0.023, 8.387], [10.346, 6.25, 10.179], [8.544, 1.323, 6.148], [1.654, 8.799, 6.652], [7.317, 7.693, 6.13], [6.32, 3.353, 6.184], [9.321, 3.976, 11.975], [6.552, 3.212, 10.376], [10.498, 6.438, 8.574], [6.342, 6.1, 10.894], [9.845, 4.791, 10.643], [3.289, 8.769, 6.483], [4.272, 9.977, 7.002], [3.239, 8.062, 11.985], [8.563, 9.075, 12.369], [5.131, 9.086, 14.085], [1.027, 1.058, 5.864], [5.465, 3.162, 9.08], [3.034, 5.487, 8.049], [4.112, 2.492, 9.684], [7.544, 6.204, 6.772], [1.184, 6.716, 10.942], [8.376, 9.32, 8.012], [5.983, 7.821, 14.483], [7.439, 1.897, 11.057], [3.107, 3.1, 7.158], [0.102, 6.146, 6.994], [7.594, 2.522, 5.6], [7.888, 10.376, 5.732], [9.251, 7.313, 10.632], [9.104, 5.886, 6.465], [1.35, 9.315, 8.194], [2.331, 2.215, 13.065], [9.423, 9.972, 10.086], [10.412, 4.1, 13.132], [2.081, 4.222, 7.694], [1.308, 1.248, 7.469], [0.946, 4.78, 6.686], [2.177, 1.953, 5.085], [2.307, 2.966, 11.623], [8.712, 1.345, 7.793], [2.622, 6.613, 11.641], [7.343, 9.203, 6.732], [6.665, 4.953, 6.192], [6.562, 1.44, 12.293], [1.139, 9.95, 5.605], [2.539, 5.764, 13.019], [4.123, 5.866, 9.149], [8.544, 0.18, 8.916], [5.803, 9.532, 7.124], [6.145, 2.661, 7.663], [0.892, 7.412, 6.344], [7.179, 6.339, 8.351], [8.931, 2.455, 11.369], [1.668, 3.592, 9.146], [8.559, 8.742, 10.812], [2.012, 0.276, 8.58], [4.918, 3.121, 5.347], [3.535, 5.716, 10.638], [10.025, 1.533, 5.503], [1.877, 1.053, 9.972], [1.915, 7.09, 16.057], [5.207, 4.707, 8.875], [3.613, 2.255, 5.858], [4.913, 7.276, 9.041], [7.073, 8.488, 10.149], [2.36, 9.229, 21.986], [9.366, 7.558, 23.116], [0.627, 5.121, 21.508], [0.638, 8.529, 19.662], [9.379, 2.22, 20.902], [3.135, 9.18, 13.612], [9.375, 4.132, 22.013], [4.082, 4.922, 17.771], [5.824, 7.508, 19.351], [7.617, 6.313, 23.244], [7.646, 8.397, 19.757], [7.662, 0.606, 20.687], [5.864, 1.165, 22.69], [9.711, 9.837, 14.889], [5.125, 3.823, 12.72], [7.203, 7.988, 15.45], [3.651, 1.222, 13.053], [7.695, 3.435, 16.495], [4.107, -0.17, 22.523], [7.608, -0.171, 22.534], [5.863, 7.566, 23.109], [5.581, 2.156, 14.945], [4.123, 3.234, 20.445], [9.268, 9.211, 18.015], [0.661, 0.932, 16.92], [4.118, 8.752, 23.826], [9.398, 1.258, 18.899], [9.367, 1.162, 22.706], [0.614, -0.063, 18.8], [9.213, 8.119, 16.0], [4.191, -0.029, 18.846], [4.127, 5.124, 21.506], [4.05, 5.948, 19.587], [2.366, 1.166, 22.688], [7.712, 5.795, 19.574], [2.355, 6.659, 21.309], [9.358, 2.215, 17.037], [4.2, 0.709, 20.74], [10.608, 3.464, 15.976], [5.932, 1.269, 18.935], [2.377, 2.229, 20.877], [5.877, 4.138, 22.003], [2.311, 1.194, 19.111], [0.606, -0.172, 22.533], [5.857, 6.658, 21.304], [4.116, 6.311, 23.247], [9.026, 6.434, 17.42], [0.612, 8.748, 23.834], [4.018, 8.538, 19.75], [7.588, -0.172, 18.769], [7.606, 8.75, 23.834], [9.723, 7.266, 14.349], [2.376, 4.136, 22.004], [0.617, 6.307, 23.253], [7.622, 3.182, 20.479], [7.632, 5.122, 21.506], [0.628, 3.207, 20.516], [7.678, 0.908, 16.947], [2.326, -0.088, 15.117], [5.865, 9.23, 21.974], [5.986, 2.07, 16.81], [4.088, 1.051, 17.063], [0.618, 4.819, 17.573], [9.37, 7.411, 19.303], [5.868, 2.231, 20.882], [2.362, 7.561, 23.114], [5.538, 6.422, 13.902], [5.859, 9.312, 18.266], [0.494, 0.641, 20.728], [9.369, 6.654, 21.308], [9.36, 9.225, 21.988], [2.364, 7.491, 19.362], [4.057, 4.985, 13.969], [2.733, 6.694, 17.469], [9.505, 3.822, 18.277], [5.929, 6.342, 17.716], [5.707, 3.746, 18.033], [5.276, 2.019, 13.275], [9.895, 8.69, 13.386], [2.439, 9.586, 17.915], [7.496, 4.962, 17.756], [2.31, 4.017, 18.021], [2.881, 7.714, 14.956], [0.668, 7.902, 16.64], [1.047, 9.305, 13.187], [1.315, 5.598, 15.645], [4.242, 4.822, 15.854], [7.901, 4.482, 12.519], [0.871, 4.206, 14.542], [0.719, 0.114, 14.417], [2.433, 0.499, 16.73], [0.609, 5.935, 19.399], [6.417, 4.616, 11.711]]}, "run_times": ["melt and quench of 2 cells with the learned potential PET-MAD, 64 runs (165 atoms): 2,051 to 6,573 s each on 4 vCPUs (AMD EPYC, Intel Xeon).", "r²SCAN relaxation, 127 runs (165 atoms): 98 to 1,062 s each on 16 vCPUs (AMD EPYC, Intel Xeon).", "HSE06 single point, 3 runs (165 atoms): 389 to 684 s each on 16 vCPUs (AMD EPYC)."]}